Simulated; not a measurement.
{"material": "LaScO₃/SrZrO₃ on LaScO₃(001)", "family": "junctions of perovskite oxides", "design": {"substrate": "LaScO3", "face": "001", "first": "LaScO3", "second": "SrZrO3"}, "junction": "LaScO₃/SrZrO₃ on LaScO₃(001)", "structure": "perovskite", "substrate": "LaScO₃", "face": "(001)", "method": {"program": "dft", "version": "0.2.0 for most permittivities and relaxations of superlattices", "settings": "PAW at 520 eV. Each layer is relaxed in r²SCAN as a strained bulk crystal. Its band edges are those of a dielectric-dependent hybrid, which is PBE0 with its share of exact exchange set once to the inverse of the layer's electronic permittivity in r²SCAN. r²SCAN adds the shifts from a finer k-mesh and from spin–orbit coupling. The potentials at the atoms of an r²SCAN superlattice line up the two layers, whose middles are held while the interfaces relax, and the barriers are the mean of its two interfaces'."}, "check_against_measurements": {"summary": "The barrier for holes was compared with five measured junctions (Schafranek et al., 2011; Treske et al., 2015; Baniecki et al., 2017; Kim et al., 2019; Hoffmann et al., 2026), which are too few for a verdict. Two of the five are photoemission values that their authors think 0.3 and 0.4 eV too small, and two more junctions were left out since laboratories disagree. Its mean error was 0.58 eV in a value, more than the measured values' mean size of 0.34 eV, and 0.43 eV in a change between two junctions, which beats predicting no change (0.73 eV) only through one of the five. Two barriers calculated as 1.1 eV were measured as 0.16 and 0.30 eV, and one calculated as −0.54 eV as 0.15 eV. HSE06, which hadn't been chosen beforehand, did better on the same five, with 0.37 eV in a value and 0.16 eV in a change. The barrier for electrons did worse than predicting no change, with a mean error of 1.2 eV on six junctions, whose values were derived from valence offsets and gaps, or from tunnelling fits that their authors call underestimates (Kim et al., 2017 and 2019; Cho et al., 2021). Alloys and the gaps are unchecked.", "properties": {"barrier for holes": {"bar": "missed, with too few cases, an error in a change of 0.43 eV, against a bar of 0.35 and 0.73 for predicting no change, and an error in a value of 0.58 eV, against a bar of 0.17", "least_change_taken_as_resolved": "0.75 eV"}}, "failed": {"barrier for electrons": "an error in a change of 0.83 eV, against a bar of 0.13 and 0.27 for predicting no change"}}, "warnings": "An alloy is one small ordered cell, the interfaces are undoped, and the atoms don't vibrate. Whether a layer could be grown, or would relax its strain, separate or take another structure, is untested. Each bulk layer keeps a centre of inversion, so a ferroelectric is calculated unpolarised. The superlattice's free planes can polarise. In five junctions with a titanate, barring their moves in the plane changed the r²SCAN line-up by up to 0.05 eV. Relaxed in the DFT code's r²SCAN, eleven alloys' lattice constants lay from 0.1% below to 0.8% above the interpolated ones, so an alloy's strains can be out by that much. Two B cations in equal amounts are in rock-salt order, whose gap may be far from a random alloy's. The layers share an AO plane at one interface and a BO₂ plane at the other, and the barriers are the mean of the two. Those planes leave no charge even where the cations' valences differ, so any electron gas is left out.", "definitions": "The barrier for electrons is the second layer's conduction edge less the first's, and that for holes is the first's valence edge less the second's. Of the four methods, the last is the result, and the only one that the check against measurements speaks of. The substrate only sets the lattice in the plane. Strain is positive under tension, against a lattice that in an alloy is interpolated linearly between calculated ones.", "barriers_from_the_first_layer_into_the_second_eV": {"r²SCAN": {"electrons": -0.54, "holes": 0.373}, "HSE06": {"electrons": -0.893, "holes": 0.406}, "dielectric-dependent hybrid": {"electrons": -0.789, "holes": 0.526}, "that hybrid with spin–orbit coupling": {"electrons": -0.803, "holes": 0.536}}, "calculated_alignment": "staggered (type II)", "layers": [{"material": "LaScO₃", "is_an_ordered_model_of_an_alloy": false, "strains_along_the_cell_vectors_in_the_plane_percent": [0.0, 0.0], "principal_strains_in_the_plane_percent": [0.0, 0.0], "strain_along_the_growth_percent": -0.12, "mean_bonds_A": {"Sc–O": 2.104}, "mean_B_O_B_angles_degrees": {"in the plane": 149.3, "across the plane": 147.5}, "electronic_permittivity_r2scan": 4.64, "share_of_exact_exchange": 0.216, "orbitals_of_the_edges_r2scan": {"valence": {"O 2p": 0.96, "La 5p": 0.011, "La 5d": 0.019, "La 4f": 0.006}, "conduction": {"O 2p": 0.022, "Sc 3d": 0.63, "La 5d": 0.099, "La 4f": 0.249}}, "gap_eV": {"r²SCAN": 4.437, "HSE06": 5.776, "dielectric-dependent hybrid": 6.172, "that hybrid with spin–orbit coupling": 6.168}, "structure_before_relaxing_A": {"symbols": ["O", "O", "O", "O", "O", "O", "O", "O", "O", "O", "O", "O", "Sc", "Sc", "Sc", "Sc", "La", "La", "La", "La"], "cell": [[5.733, 0.0, 0.0], [0.0, 5.733, 0.0], [0.0, 0.0, 8.107]], "positions": [[1.289925, 1.576575, -0.202692], [4.156425, 1.289925, 0.202692], [1.576575, 4.443075, -0.202692], [4.443075, 4.156425, 0.202692], [0.286626, 0.0, 2.02675], [2.579874, 2.8665, 2.02675], [1.289925, 1.576575, 4.256192], [4.156425, 1.289925, 3.850808], [1.576575, 4.443075, 4.256192], [4.443075, 4.156425, 3.850808], [-0.286626, 0.0, 6.08025], [3.153126, 2.8665, 6.08025], [0.0, 0.0, 0.0], [2.8665, 2.8665, 0.0], [0.0, 0.0, 4.0535], [2.8665, 2.8665, 4.0535], [2.8665, 0.0, 2.02675], [0.0, 2.8665, 2.02675], [2.8665, 0.0, 6.08025], [0.0, 2.8665, 6.08025]]}, "structure_after_relaxing_A": {"symbols": ["O", "O", "O", "O", "O", "O", "O", "O", "O", "O", "O", "O", "Sc", "Sc", "Sc", "Sc", "La", "La", "La", "La"], "cell": [[5.733, 0.0, 0.0], [0.0, 5.733, 0.0], [0.0, 0.0, 8.097501]], "positions": [[1.182107, 1.69116, 7.6738], [4.048607, 1.17534, 0.423701], [1.684393, 4.55766, 7.6738], [4.550893, 4.04184, 0.423701], [0.56364, 0.175148, 2.024375], [2.30286, 3.041648, 2.024375], [1.182107, 1.69116, 4.472452], [4.048607, 1.17534, 3.625049], [1.684393, 4.55766, 4.472452], [4.550893, 4.04184, 3.625049], [5.16936, -0.175148, 6.073126], [3.43014, 2.691352, 6.073126], [0.0, 0.0, -0.0], [2.8665, 2.8665, -0.0], [0.0, 0.0, 4.048751], [2.8665, 2.8665, 4.048751], [2.921745, -0.229547, 2.024375], [-0.055245, 2.636953, 2.024375], [2.811255, 0.229547, 6.073126], [0.055245, 3.096047, 6.073126]]}}, {"material": "SrZrO₃", "is_an_ordered_model_of_an_alloy": false, "strains_along_the_cell_vectors_in_the_plane_percent": [-1.36, -1.36], "principal_strains_in_the_plane_percent": [-1.36, -1.36], "strain_along_the_growth_percent": 0.92, "mean_bonds_A": {"Zr–O": 2.091}, "mean_B_O_B_angles_degrees": {"in the plane": 154.2, "across the plane": 157.8}, "electronic_permittivity_r2scan": 4.25, "share_of_exact_exchange": 0.235, "orbitals_of_the_edges_r2scan": {"valence": {"O 2p": 0.977, "Sr 5s": 0.009}, "conduction": {"O 2p": 0.026, "Zr 4d": 0.973}}, "gap_eV": {"r²SCAN": 4.27, "HSE06": 5.288, "dielectric-dependent hybrid": 5.908, "that hybrid with spin–orbit coupling": 5.902}, "structure_before_relaxing_A": {"symbols": ["O", "O", "O", "O", "O", "O", "O", "O", "O", "O", "O", "O", "Zr", "Zr", "Zr", "Zr", "Sr", "Sr", "Sr", "Sr"], "cell": [[5.733, 0.0, 0.0], [0.0, 5.733, 0.0], [0.0, 0.0, 8.287776]], "positions": [[1.289925, 1.576575, -0.20718], [4.156425, 1.289925, 0.20718], [1.576575, 4.443075, -0.20718], [4.443075, 4.156425, 0.20718], [0.286671, 0.0, 2.071944], [2.579829, 2.8665, 2.071944], [1.289925, 1.576575, 4.351068], [4.156425, 1.289925, 3.936709], [1.576575, 4.443075, 4.351068], [4.443075, 4.156425, 3.936709], [-0.286671, 0.0, 6.215832], [3.153171, 2.8665, 6.215832], [0.0, 0.0, 0.0], [2.8665, 2.8665, 0.0], [0.0, 0.0, 4.143888], [2.8665, 2.8665, 4.143888], [2.8665, 0.0, 2.071944], [0.0, 2.8665, 2.071944], [2.8665, 0.0, 6.215832], [0.0, 2.8665, 6.215832]]}, "structure_after_relaxing_A": {"symbols": ["O", "O", "O", "O", "O", "O", "O", "O", "O", "O", "O", "O", "Zr", "Zr", "Zr", "Zr", "Sr", "Sr", "Sr", "Sr"], "cell": [[5.733, 0.0, 0.0], [0.0, 5.733, 0.0], [0.0, 0.0, 8.29551]], "positions": [[1.1853, 1.681576, 7.99214], [4.0518, 1.184924, 0.30337], [1.6812, 4.548076, 7.99214], [4.5477, 4.051424, 0.30337], [0.394808, 0.096885, 2.073877], [2.471692, 2.963385, 2.073877], [1.1853, 1.681576, 4.451125], [4.0518, 1.184924, 3.844385], [1.6812, 4.548076, 4.451125], [4.5477, 4.051424, 3.844385], [5.338192, -0.096885, 6.221632], [3.261308, 2.769615, 6.221632], [0.0, 0.0, -0.0], [2.8665, 2.8665, -0.0], [0.0, 0.0, 4.147755], [2.8665, 2.8665, 4.147755], [2.894818, -0.169758, 2.073877], [-0.028318, 2.696742, 2.073877], [2.838182, 0.169758, 6.221632], [0.028318, 3.036258, 6.221632]]}}], "superlattice": {"thicknesses_A": {"LaScO₃": 22.3, "SrZrO₃": 27.0}, "atoms_held": [1, 3, 6, 8, 11, 14, 17, 20, 23, 26, 29, 31, 34, 36, 39, 42, 45, 48, 51, 53, 56, 59, 63, 66, 70, 73, 76, 79, 82, 85, 89, 92, 95, 98, 102, 105, 108, 111, 115, 118], "structure_before_relaxing_A": {"symbols": ["O", "O", "O", "O", "O", "O", "O", "O", "O", "O", "O", "O", "O", "O", "O", "O", "O", "O", "O", "O", "O", "O", "O", "O", "O", "O", "O", "O", "O", "O", "O", "O", "O", "Sc", "Sc", "Sc", "Sc", "Sc", "Sc", "Sc", "Sc", "Sc", "Sc", "Sc", "La", "La", "La", "La", "La", "La", "La", "La", "La", "La", "La", "O", "O", "O", "O", "O", "O", "O", "O", "O", "O", "O", "O", "O", "O", "O", "O", "O", "O", "O", "O", "O", "O", "O", "O", "O", "O", "O", "O", "O", "O", "O", "O", "O", "O", "O", "O", "O", "O", "O", "Zr", "Zr", "Zr", "Zr", "Zr", "Zr", "Zr", "Zr", "Zr", "Zr", "Zr", "Zr", "Zr", "Sr", "Sr", "Sr", "Sr", "Sr", "Sr", "Sr", "Sr", "Sr", "Sr", "Sr", "Sr", "Sr"], "cell": [[5.733, 0.0, 0.0], [0.0, 5.733, 0.0], [0.0, 0.0, 49.228535]], "positions": [[1.182107, 1.69116, 48.804834], [1.182107, 1.69116, 7.6738], [1.182107, 1.69116, 15.771301], [4.048607, 1.17534, 8.521202], [4.048607, 1.17534, 16.618703], [1.684393, 4.55766, 48.804834], [1.684393, 4.55766, 7.6738], [1.684393, 4.55766, 15.771301], [4.550893, 4.04184, 8.521202], [4.550893, 4.04184, 16.618703], [0.56364, 0.175148, 2.024375], [0.56364, 0.175148, 10.121876], [0.56364, 0.175148, 18.219377], [2.30286, 3.041648, 2.024375], [2.30286, 3.041648, 10.121876], [2.30286, 3.041648, 18.219377], [1.182107, 1.69116, 4.472452], [1.182107, 1.69116, 12.569953], [1.182107, 1.69116, 20.667454], [4.048607, 1.17534, 3.625049], [4.048607, 1.17534, 11.72255], [4.048607, 1.17534, 19.820051], [1.684393, 4.55766, 4.472452], [1.684393, 4.55766, 12.569953], [1.684393, 4.55766, 20.667454], [4.550893, 4.04184, 3.625049], [4.550893, 4.04184, 11.72255], [4.550893, 4.04184, 19.820051], [5.16936, 5.557852, 6.073126], [5.16936, 5.557852, 14.170627], [3.43014, 2.691352, 6.073126], [3.43014, 2.691352, 14.170627], [3.43014, 2.691352, 22.268128], [-0.0, -0.0, -0.0], [-0.0, -0.0, 8.097501], [-0.0, -0.0, 16.195002], [2.8665, 2.8665, 8.097501], [2.8665, 2.8665, 16.195002], [-0.0, -0.0, 4.048751], [-0.0, -0.0, 12.146252], [-0.0, -0.0, 20.243753], [2.8665, 2.8665, 4.048751], [2.8665, 2.8665, 12.146252], [2.8665, 2.8665, 20.243753], [2.921745, 5.503453, 2.024375], [2.921745, 5.503453, 10.121876], [2.921745, 5.503453, 18.219377], [5.677755, 2.636953, 2.024375], [5.677755, 2.636953, 10.121876], [5.677755, 2.636953, 18.219377], [2.811255, 0.229547, 6.073126], [2.811255, 0.229547, 14.170627], [0.055245, 3.096047, 6.073126], [0.055245, 3.096047, 14.170627], [0.055245, 3.096047, 22.268128], [1.1853, 1.681576, 24.038635], [1.1853, 1.681576, 32.334145], [1.1853, 1.681576, 40.629655], [4.0518, 1.184924, 24.645375], [4.0518, 1.184924, 32.940885], [4.0518, 1.184924, 41.236395], [4.0518, 1.184924, 0.30337], [1.6812, 4.548076, 24.038635], [1.6812, 4.548076, 32.334145], [1.6812, 4.548076, 40.629655], [4.5477, 4.051424, 24.645375], [4.5477, 4.051424, 32.940885], [4.5477, 4.051424, 41.236395], [4.5477, 4.051424, 0.30337], [0.394808, 0.096885, 26.415882], [0.394808, 0.096885, 34.711392], [0.394808, 0.096885, 43.006902], [2.471692, 2.963385, 26.415882], [2.471692, 2.963385, 34.711392], [2.471692, 2.963385, 43.006902], [1.1853, 1.681576, 28.79313], [1.1853, 1.681576, 37.08864], [1.1853, 1.681576, 45.38415], [4.0518, 1.184924, 28.18639], [4.0518, 1.184924, 36.4819], [4.0518, 1.184924, 44.77741], [1.6812, 4.548076, 28.79313], [1.6812, 4.548076, 37.08864], [1.6812, 4.548076, 45.38415], [4.5477, 4.051424, 28.18639], [4.5477, 4.051424, 36.4819], [4.5477, 4.051424, 44.77741], [5.338192, 5.636115, 22.268127], [5.338192, 5.636115, 30.563637], [5.338192, 5.636115, 38.859147], [5.338192, 5.636115, 47.154657], [3.261308, 2.769615, 30.563637], [3.261308, 2.769615, 38.859147], [3.261308, 2.769615, 47.154657], [-0.0, -0.0, 24.342005], [-0.0, -0.0, 32.637515], [-0.0, -0.0, 40.933025], [2.8665, 2.8665, 24.342005], [2.8665, 2.8665, 32.637515], [2.8665, 2.8665, 40.933025], [2.8665, 2.8665, 0.0], [-0.0, -0.0, 28.48976], [-0.0, -0.0, 36.78527], [-0.0, -0.0, 45.08078], [2.8665, 2.8665, 28.48976], [2.8665, 2.8665, 36.78527], [2.8665, 2.8665, 45.08078], [2.894818, 5.563242, 26.415882], [2.894818, 5.563242, 34.711392], [2.894818, 5.563242, 43.006902], [5.704682, 2.696742, 26.415882], [5.704682, 2.696742, 34.711392], [5.704682, 2.696742, 43.006902], [2.838182, 0.169758, 22.268127], [2.838182, 0.169758, 30.563637], [2.838182, 0.169758, 38.859147], [2.838182, 0.169758, 47.154657], [0.028318, 3.036258, 30.563637], [0.028318, 3.036258, 38.859147], [0.028318, 3.036258, 47.154657]]}, "structure_after_relaxing_A": {"symbols": ["O", "O", "O", "O", "O", "O", "O", "O", "O", "O", "O", "O", "O", "O", "O", "O", "O", "O", "O", "O", "O", "O", "O", "O", "O", "O", "O", "O", "O", "O", "O", "O", "O", "Sc", "Sc", "Sc", "Sc", "Sc", "Sc", "Sc", "Sc", "Sc", "Sc", "Sc", "La", "La", "La", "La", "La", "La", "La", "La", "La", "La", "La", "O", "O", "O", "O", "O", "O", "O", "O", "O", "O", "O", "O", "O", "O", "O", "O", "O", "O", "O", "O", "O", "O", "O", "O", "O", "O", "O", "O", "O", "O", "O", "O", "O", "O", "O", "O", "O", "O", "O", "Zr", "Zr", "Zr", "Zr", "Zr", "Zr", "Zr", "Zr", "Zr", "Zr", "Zr", "Zr", "Zr", "Sr", "Sr", "Sr", "Sr", "Sr", "Sr", "Sr", "Sr", "Sr", "Sr", "Sr", "Sr", "Sr"], "cell": [[5.733, 0.0, 0.0], [0.0, 5.733, 0.0], [0.0, 0.0, 49.228535]], "positions": [[1.163392, 1.727421, 48.934539], [1.182107, 1.69116, 7.6738], [1.18057, 1.69068, 15.7668], [4.048607, 1.17534, 8.521202], [4.045076, 1.171415, 16.617834], [1.720592, 4.588669, 48.932381], [1.684393, 4.55766, 7.6738], [1.683521, 4.557199, 15.770864], [4.550893, 4.04184, 8.521202], [4.549636, 4.043104, 16.626517], [0.544831, 0.17376, 2.032481], [0.56364, 0.175148, 10.121876], [0.558263, 0.174769, 18.216753], [2.330635, 3.025136, 2.025758], [2.30286, 3.041648, 10.121876], [2.311811, 3.0274, 18.212504], [1.182854, 1.697797, 4.466705], [1.182107, 1.69116, 12.569953], [1.143156, 1.706113, 20.625465], [4.047445, 1.181747, 3.630672], [4.048607, 1.17534, 11.72255], [4.050882, 1.185146, 19.820573], [1.690246, 4.564023, 4.462397], [1.684393, 4.55766, 12.569953], [1.609808, 4.488106, 20.612913], [4.552514, 4.042331, 3.631424], [4.550893, 4.04184, 11.72255], [4.527534, 4.043831, 19.861718], [5.169451, 5.557494, 6.074639], [5.16936, 5.557852, 14.170627], [3.43059, 2.693229, 6.075651], [3.43014, 2.691352, 14.170627], [3.390588, 2.756682, 22.31085], [0.020082, -0.00016, -0.042514], [0.0, 0.0, 8.097501], [-0.001888, 0.002085, 16.194928], [2.8665, 2.8665, 8.097501], [2.866683, 2.864982, 16.195292], [-0.004569, 0.000499, 4.045107], [0.0, 0.0, 12.146252], [0.008617, 0.000233, 20.234278], [2.875922, 2.873729, 4.062871], [2.8665, 2.8665, 12.146252], [2.839593, 2.852844, 20.233144], [2.901659, 5.528522, 2.027774], [2.921745, 5.503453, 10.121876], [2.91901, 5.503386, 18.2257], [5.682488, 2.632236, 2.023724], [5.677755, 2.636953, 10.121876], [5.675353, 2.642935, 18.232916], [2.812098, 0.229762, 6.075407], [2.811255, 0.229547, 14.170627], [0.057211, 3.096921, 6.073995], [0.055245, 3.096047, 14.170627], [0.042782, 3.100074, 22.176407], [1.152927, 1.716162, 23.952083], [1.1853, 1.681576, 32.334145], [1.186003, 1.680084, 40.624947], [4.043508, 1.188862, 24.697758], [4.0518, 1.184924, 32.940885], [4.050082, 1.18518, 41.23364], [4.069658, 1.226028, 0.432429], [1.644827, 4.521366, 23.985303], [1.6812, 4.548076, 32.334145], [1.679958, 4.546237, 40.626032], [4.541106, 4.056203, 24.676153], [4.5477, 4.051424, 32.940885], [4.545561, 4.050025, 41.234324], [4.52037, 4.076426, 0.428916], [0.421867, 0.113095, 26.413326], [0.394808, 0.096885, 34.711392], [0.395457, 0.099754, 43.0054], [2.454285, 2.965368, 26.414181], [2.471692, 2.963385, 34.711392], [2.465565, 2.962941, 43.003064], [1.187477, 1.685737, 28.800787], [1.1853, 1.681576, 37.08864], [1.188547, 1.685129, 45.389405], [4.061083, 1.196029, 28.182774], [4.0518, 1.184924, 36.4819], [4.049274, 1.189743, 44.764007], [1.682259, 4.551285, 28.795346], [1.6812, 4.548076, 37.08864], [1.679968, 4.545046, 45.385616], [4.539914, 4.065757, 28.175385], [4.5477, 4.051424, 36.4819], [4.542211, 4.054272, 44.76333], [5.278808, 5.569243, 22.313973], [5.339464, 5.636563, 30.561175], [5.338192, 5.636115, 38.859147], [5.317283, 5.624134, 47.14458], [3.263425, 2.772267, 30.562021], [3.261308, 2.769615, 38.859147], [3.286185, 2.763622, 47.150567], [-0.017926, 0.016299, 24.334524], [0.0, 0.0, 32.637515], [0.000388, -0.000964, 40.940893], [2.879632, 2.869521, 24.336061], [2.8665, 2.8665, 32.637515], [2.865657, 2.865773, 40.927524], [2.839992, 2.872416, -0.053764], [0.00656, 0.003361, 28.487695], [0.0, 0.0, 36.78527], [-0.008614, 0.004567, 45.102576], [2.864582, 2.866178, 28.4887], [2.8665, 2.8665, 36.78527], [2.866137, 2.868728, 45.059211], [2.902838, 5.551926, 26.438899], [2.894818, 5.563242, 34.711392], [2.892043, 5.5642, 43.004154], [5.698966, 2.698226, 26.428141], [5.704682, 2.696742, 34.711392], [5.701499, 2.693987, 43.005497], [2.815635, 0.186229, 22.19827], [2.840681, 0.17054, 30.568872], [2.838182, 0.169758, 38.859147], [2.832556, 0.170704, 47.138615], [0.02883, 3.038862, 30.568995], [0.028318, 3.036258, 38.859147], [0.037575, 3.058221, 47.145032]]}}, "run_times": ["r²SCAN relaxation of a strained layer in the DFT code, 4 runs (20 atoms): 33 to 60 s each on 16 vCPUs (AMD EPYC, Intel Xeon).", "r²SCAN bands and permittivity of a strained layer in the DFT code, 2 runs (20 atoms): 61 to 62 s each on 16 vCPUs (AMD EPYC).", "r²SCAN, HSE06, dielectric-dependent hybrid and spin–orbit levels of a strained layer in the DFT code, 2 runs (20 atoms): 94 to 133 s each on 16 vCPUs (AMD EPYC).", "r²SCAN relaxation of the superlattice (120 atoms): 158 s on 16 vCPUs (AMD EPYC)."]}